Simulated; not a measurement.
{"formula": "YbPb", "space_group": "P4/mmm", "property": "phonon-limited electrical resistivity", "method": {"name": "Harmonic phonons and their coupling to the electrons by linear response in r²SCAN, without spin–orbit coupling, and then the Boltzmann equation, whose result our own script scales to the converged plasma energy", "program": "dft", "known_error": "In our tests it gave 0.35 to 1.6 times the measured resistivities of 37 compounds, and typically 0.85 times, but no crystal in those tests has f electrons among its bands. Those tests had a wider smearing, of Methfessel and Paxton's kind, than this run, whose Gaussian of 0.05 eV we haven't tested against measurements."}, "notes": ["The mesh of phonons stands for a supercell 13 Å wide. The electrons' smearing of 0.05 eV, with which the phonons were calculated, can hide a weak charge-density wave. For the sums over the Fermi surface, the phonons and their coupling were interpolated onto a much denser mesh.", "The resistivity that is given without an axis is the inverse of the conductivity's mean over directions, the mean free path is a mean too, and the plasma energy a root mean square.", "In our tests on 20 superconductors, λ in r²SCAN was typically 1.5 times the value inferred from experiment.", "The remaining notes are on the crystal's structure and ground state.", "r²SCAN binds trivalent Yb too weakly, by about 0.6 eV for each Yb atom beyond its usual error, and divalent YbCl₂ by 0.4, in our tests against measurement. It also puts Yb's filled 4f levels too high, which narrows the gap of a compound of divalent Yb or closes it."], "caution": "The crystal's structure or ground state is in some doubt; see the notes after the results.", "structure": {"cell": {"a": 3.571, "c": 4.44}, "sites": [["Yb", "1a", 0, 0, 0], ["Pb", "1d", 0.5, 0.5, 0.5]], "relaxed_in": "r²SCAN", "starting_structure": "a measured one from the Crystallography Open Database"}, "values": {"resistivity_300K_microohm_cm": 15, "resistivity_by_axis_300K_microohm_cm": {"a": 12, "c": 30}, "resistivity_rise_300K_percent_per_K": 0.34, "resistivity_77K_microohm_cm": 3.5, "resistivity_of_8nm_wire_along_best_of_three_axes_300K_microohm_cm": 19, "current_weighted_mean_free_path_300K_nm": 9.7, "drude_lifetime_300K_fs": 13, "electronic_thermal_conductivity_by_wiedemann_franz_300K_W_per_m_K": 49, "plasma_energy_eV": 5.0, "plasma_energy_by_axis_eV": {"a": 5.7, "c": 3.1}, "root_mean_square_fermi_speed_1e6_m_per_s": 0.64, "states_of_both_spins_at_fermi_level_per_eV_per_atom": 0.65, "electron_phonon_coupling_lambda": 0.26, "transport_electron_phonon_coupling": 0.34, "phonon_energy_below_which_half_of_the_transport_coupling_lies_meV": 7.0, "phonon_energy_below_which_half_of_the_resistivity_at_77K_lies_meV": 6.8}, "ground_state": {"method": "r²SCAN", "program": "dft", "energy_above_hull_meV_per_atom": 0, "magnetic_order": "none"}, "notes_on_the_results": {"notes": ["In μΩ cm, the resistivity is 1207 times the transport coupling, λ_tr, over the square of the plasma energy in eV, times 0.99 for how fully 300 K excites the phonons, and times 0.91 for the rest: the current favours the states that scatter least, and the bands change within kT of the Fermi level. The rise with temperature and the value at 77 K are by Ziman's formula, which at 77 K lay 10 to 80% above the full Boltzmann equation in our tests.", "The wire is a square one along a, the best of three directions at right angles, whose walls scatter every electron diffusely. Wires in other directions may differ: in our two tests on cubic metals, they gave up to 7% more in NiAl, and about twice as much in ReO₃.", "The mean free path isn't scaled to the converged plasma energy, and its convergence with the mesh for the Fermi surface wasn't checked. With an eighth of the points on the mesh for the Fermi surface, the resistivity comes out 7% higher, and changes by up to 14% along single directions, and the wire's differs by 14%. That is usually mostly the coarser mesh's own error, and no error bar. The full mesh's density of states is within 3% of the converged one. The phonons' own mesh wasn't refined.", "r²SCAN treats the f electrons of Yb as ordinary band electrons, which is wrong where they are nearly localised. Their repulsion, which is left out, makes them heavier and scatters the carriers, so the real resistivity may be several times higher. Spin–orbit coupling is left out, which may matter with Yb and Pb.", "The remaining notes are on the crystal's structure and ground state.", "Learned potentials relaxed some other structures of this formula and put them higher, and DFT didn't calculate them, so one may still be lower.", "Spin–orbit coupling takes the ground state's density of states at the Fermi level from 0.65 to 1.15 per eV per atom. So large a change may come from a sharp peak, and is then unreliable."]}, "run_times": {"this_property": ["r²SCAN single point (2 atoms, 150 k-points): 6 s on 4 vCPUs (Intel Xeon).", "r²SCAN relaxation, 2 runs (2 atoms, 4 steps): 9 s (3,718 k-points) and 11 s (1,568 k-points) on 4 vCPUs.", "r²SCAN DFPT electron–phonon coupling with its ground state, Boltzmann resistivity and Eliashberg equations (2 atoms, 4,000 k-points, 32-point q-mesh, 16,384-point fine k- and q-mesh): 83 min on 16 vCPUs (Intel Xeon).", "Together these used 22 vCPU-hours."]}}